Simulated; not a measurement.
{"formula": "Au3InGa2", "space_group": "P2_1/m", "property": "electric field gradients and quadrupole couplings", "method": {"name": "r²SCAN", "program": "dft", "known_error": "These runs use's own PAW data, which differ from the ground state's."}, "notes": ["The gradients are for atoms at rest. Vzz is the tensor's principal value of largest size. A coupling is the size of eQVzz/h, for the isotope's tabulated quadrupole moment Q (Stone, IAEA, INDC(NDS)-0833, 2021). A site's number counts its element's sites in the structure's order.", "Spin–orbit coupling is left out, which can move the gradients at and beside Au and In. In our tests it moved some heavy elements' by next to nothing, and Bi's in Bi₂Se₃ by over half."], "caution": "Some of these results are doubtful; see the notes after them.", "structure": {"cell": {"a": 6.528, "b": 4.302, "c": 8.491, "beta": 95.46}, "sites": [["Au", "2e", 0.1727, 0.25, 0.1565], ["Au", "2e", 0.2079, 0.25, 0.4899], ["Au", "2e", 0.3026, 0.25, 0.8435], ["In", "2e", 0.5859, 0.25, 0.3465], ["Ga", "2e", 0.6973, 0.25, 0.9798], ["Ga", "2e", 0.924, 0.25, 0.6868]], "relaxed_in": "r²SCAN", "starting_structure": "a calculated one from the Alexandria database"}, "values": {"sites": {"Au1": {"Vzz_1e21_V_per_m2": 25.6, "asymmetry": 0.26, "Vzz_axis": "at 75° to its shortest bond (to Ga)", "isotope": "197Au", "quadrupole_coupling_size_MHz": 338, "highest_NQR_line_MHz": 171}, "Au2": {"Vzz_1e21_V_per_m2": -13.2, "asymmetry": 0.5, "Vzz_axis": "along c (towards a neighbouring Au)", "isotope": "197Au", "quadrupole_coupling_size_MHz": 175, "highest_NQR_line_MHz": 91.1}, "Au3": {"Vzz_1e21_V_per_m2": 14.0, "asymmetry": 0.47, "Vzz_axis": "at 89° to its shortest bond (to Ga)", "isotope": "197Au", "quadrupole_coupling_size_MHz": 185, "highest_NQR_line_MHz": 96.0}, "In": {"Vzz_1e21_V_per_m2": 6.73, "asymmetry": 0.59, "isotope": "115In", "quadrupole_coupling_size_MHz": 126, "highest_NQR_line_MHz": 20.3}, "Ga1": {"Vzz_1e21_V_per_m2": -7.96, "asymmetry": 0.95, "isotope": "69Ga", "quadrupole_coupling_size_MHz": 32.9, "highest_NQR_line_MHz": 18.8}, "Ga2": {"Vzz_1e21_V_per_m2": 5.18, "asymmetry": 0.23, "isotope": "69Ga", "quadrupole_coupling_size_MHz": 21.4, "highest_NQR_line_MHz": 10.8}}}, "ground_state": {"method": "r²SCAN", "program": "dft", "energy_above_hull_meV_per_atom": 58, "magnetic_order": "none"}, "notes_on_the_results": {"notes": ["By Löwdin's projections in the DFT code, Au1's d orbitals hold 9.63 electrons, and dxy + dx²−y² − (dxz + dyz)/2 − dz² is −0.09, with z along the axis of Vzz; Au2's d orbitals hold 9.61 electrons, and dxy + dx²−y² − (dxz + dyz)/2 − dz² is +0.01, with z along the axis of Vzz; Au3's d orbitals hold 9.59 electrons, and dxy + dx²−y² − (dxz + dyz)/2 − dz² is −0.02, with z along the axis of Vzz. These counts move charge from anions to cations, so they compare only between sites with like neighbours, and to about 0.03 electron. A positive imbalance makes Vzz more positive, but uneven p orbitals, which aren't counted, often outweigh it.", "The gradient at Au1, Au2 and Au3 is less sure than the known error says. Those of linear gold(I) were 11 to 38% too small, and those of square-planar gold(III) up to 1.9 mm/s off, most of all where the measured one is near zero.", "At In, Ga1 and Ga2, a coarser mesh of k-points may change the gradient by up to a quarter, or by 0.04 × 10²¹ V/m² where it is small.", "Where the asymmetry is near 1, Vzz's sign and axis say little."]}, "run_times": {"this_property": ["r²SCAN single point with electric field gradients (12 atoms, 800 k-points): 41 s on 16 vCPUs (Intel Xeon).", "r²SCAN single point with electric field gradients on a coarser k-mesh as a check (12 atoms, 360 k-points): 56 s on 4 vCPUs (Intel Xeon).", "r²SCAN single point (12 atoms, 360 k-points): 18 s on 16 vCPUs (AMD EPYC).", "Together these used 19 vCPU-minutes."]}}